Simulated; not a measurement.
{"formula": "AgGaCr4S8", "space_group": "F-43m", "property": "phonon spectrum", "method": {"name": "harmonic phonons by finite displacements in r²SCAN", "program": "The DFT code for the forces and phonopy 4.13 for the interpolation, with our own scripts for the force constants and sums", "known_error": "In our tests of r²SCAN on magnetic insulators, mostly with a U, the highest optical frequency at Γ, without any longitudinal shift, was typically 1% from the measured one and at worst 35% (17 crystals), and the entropy, which lacks the spins' part, up to 22% too low (4)."}, "notes": ["The force constants are from frozen waves at 4 distinct wavevectors, on a superlattice that is at least 14 Å across.", "Its magnetic state has less symmetry than its space group, as has any distortion that comes with it, which can split modes, and where it makes two kinds of one named point, the softer is listed.", "The LO–TO splitting is from Born charges and ε∞ found by perturbation theory with PBEsol+U, on the crystal as relaxed in PBEsol+U, with a U of 2.8 eV on Cr, so the longitudinal modes and the highest frequency are less sure than the rest.", "The sums over the modes are given whether or not the crystal survives to each temperature, and leave out anharmonicity, thermal expansion and the spins' part.", "An instability between the calculated wavevectors could be missed, as could a weak one to a uniform strain.", "The Debye temperature is that of a Debye spectrum with the same mean frequency, and can lie far from the usual one, which rests on the sound waves.", "The dispersion's lines are in the reciprocal axes of the conventional cell, and run from Γ up to the wave that doubles the primitive cell. A point with * is interpolated, which is least sure for the lowest branches, and can make a real mode imaginary. At ζ = 0 the longitudinal modes have their shift for that direction. The moments make some equivalent directions unlike. Each line is only one of those, and its indices don't say which.", "The remaining notes are on the crystal's structure and ground state.", "r²SCAN can choose the wrong magnetic order, or give one to a crystal that really has none."], "caution": "The crystal's structure or ground state is in some doubt; see the notes after the results.", "structure": {"cell": {"a": 10.099}, "sites": [["Ag", "4a", 0, 0, 0], ["Ga", "4c", 0.25, 0.25, 0.25], ["Cr", "16e", 0.6283, 0.6283, 0.6283], ["S", "16e", 0.3829, 0.3829, 0.3829], ["S", "16e", 0.8608, 0.8608, 0.8608]], "relaxed_in": "r²SCAN", "starting_structure": "a calculated one, made by putting other elements into a structure from the Materials Project or the Crystallography Open Database and relaxing it with the learned potential PET-OMat"}, "values": {"has_imaginary_modes": false, "highest_frequency_cm-1": 402, "optical_frequencies_at_gamma_cm-1": [93, 94, 94, 132, 132, 132, 135, 135, 139, 195, 200, 230, 230, 230, 234, 234, 242, 246, 248, 284, 284, 288, 292, 312, 312, 312, 314, 315, 325, 325, 325, 344, 344, 347, 360, 381, 381, 383, 402], "frequencies_at_zone_boundary_cm-1": {"L": [61, 62, 90, 90, 91, 111, 115, 124, 142, 158, 161, 164, 188, 188, 190, 218, 223, 239, 247, 248, 256, 257, 260, 281, 283, 305, 309, 309, 313, 314, 320, 326, 332, 332, 336, 339, 354, 368, 371, 372, 389, 398], "X": [65, 67, 96, 112, 113, 114, 117, 127, 151, 165, 169, 174, 180, 183, 188, 189, 222, 223, 239, 250, 260, 262, 266, 284, 285, 308, 309, 310, 311, 314, 320, 328, 332, 338, 341, 342, 346, 363, 373, 374, 380, 390]}, "dispersion_cm-1": {"(ζ, 0, 0)": {"ζ = 0": [0, 0, 0, 94, 94, 94, 132, 132, 133, 135, 135, 139, 195, 200, 230, 230, 230, 234, 234, 242, 246, 248, 284, 288, 292, 293, 311, 311, 312, 314, 315, 325, 325, 325, 344, 347, 360, 360, 381, 382, 383, 402], "ζ = 1/2*": [47, 50, 82, 95, 97, 105, 126, 128, 130, 142, 149, 150, 191, 198, 213, 217, 226, 237, 247, 247, 248, 249, 266, 285, 287, 309, 311, 312, 312, 313, 313, 326, 328, 330, 342, 344, 357, 362, 378, 379, 380, 398], "ζ = 1": [65, 67, 96, 112, 113, 114, 117, 127, 151, 165, 169, 174, 180, 183, 188, 189, 222, 223, 239, 250, 260, 262, 266, 284, 285, 308, 309, 310, 311, 314, 320, 328, 332, 338, 341, 342, 346, 363, 373, 374, 380, 390]}, "(ζ, ζ, 0)": {"ζ = 0": [0, 0, 0, 94, 94, 94, 132, 132, 133, 135, 135, 139, 195, 200, 230, 230, 230, 234, 234, 242, 246, 248, 284, 288, 292, 293, 311, 311, 312, 314, 315, 325, 325, 325, 344, 347, 360, 360, 381, 382, 383, 402], "ζ = 1/2*": [57, 64, 88, 92, 100, 113, 127, 133, 135, 136, 149, 168, 187, 192, 208, 214, 215, 238, 242, 250, 251, 256, 266, 281, 289, 305, 309, 310, 312, 314, 318, 327, 331, 332, 336, 342, 355, 364, 371, 377, 385, 396], "ζ = 1": [65, 65, 94, 112, 112, 113, 113, 123, 148, 165, 169, 169, 181, 184, 189, 189, 231, 232, 238, 249, 260, 260, 267, 283, 283, 309, 309, 310, 310, 310, 325, 329, 329, 337, 337, 341, 346, 360, 370, 370, 380, 390]}, "(ζ, ζ, ζ)": {"ζ = 0": [0, 0, 0, 94, 94, 94, 132, 132, 133, 135, 135, 139, 195, 200, 230, 230, 230, 234, 234, 242, 246, 248, 284, 286, 292, 294, 311, 311, 312, 314, 315, 325, 325, 325, 344, 346, 360, 361, 381, 382, 384, 402], "ζ = 1/4*": [39, 40, 76, 93, 93, 106, 121, 124, 128, 143, 148, 150, 193, 196, 222, 222, 226, 235, 242, 245, 251, 253, 270, 283, 285, 309, 309, 311, 311, 313, 313, 327, 328, 328, 341, 343, 357, 365, 376, 377, 386, 400], "ζ = 1/2": [61, 62, 90, 90, 91, 111, 115, 124, 142, 158, 161, 164, 188, 188, 190, 218, 223, 239, 247, 248, 256, 257, 260, 281, 283, 305, 309, 309, 313, 314, 320, 326, 332, 332, 336, 339, 354, 368, 371, 372, 389, 398]}}, "density_of_states": {"bin_width_cm-1": 25, "percent_of_modes": [0, 1, 4, 5, 7, 7, 5, 6, 5, 7, 8, 5, 14, 12, 8, 6, 0]}, "mean_frequency_cm-1": 244, "mean_frequency_by_element_cm-1": {"Ag": 100, "Ga": 172, "Cr": 233, "S": 276}, "debye_temperature_of_the_mean_frequency_K": 468, "widest_gap_cm-1": 0, "zero_point_energy_meV_per_atom": 45.3, "vibrational_free_energy_meV_per_atom": {"50 K": 45, "100 K": 43, "200 K": 31, "298 K": 9, "600 K": -98, "1000 K": -298}, "vibrational_entropy_J_per_K_mol_atoms": {"50 K": 1.7, "100 K": 6.5, "200 K": 17.0, "298 K": 25.2, "600 K": 41.5, "1000 K": 54.0}, "isochoric_heat_capacity_J_per_K_mol_atoms": {"50 K": 3.8, "100 K": 10.8, "200 K": 19.1, "298 K": 22.0, "600 K": 24.1, "1000 K": 24.6}, "isochoric_specific_heat_at_298_K_J_per_g_K": 0.479, "mean_on_site_force_constant_N_per_m": {"Ag": 84, "Ga": 147, "Cr": 191, "S": 157}, "rms_displacement_along_one_axis_at_298_K_Å": {"Ag": 0.104, "Ga": 0.082, "Cr": 0.079, "S": 0.082}, "rms_displacement_along_one_axis_at_0_K_Å": {"Ag": 0.043, "Ga": 0.041, "Cr": 0.042, "S": 0.048}}, "ground_state": {"method": "r²SCAN", "program": "dft", "energy_above_hull_meV_per_atom": 0, "magnetic_order": "antiferromagnetic"}, "notes_on_the_results": {"notes": ["The optical frequencies at Γ are without the shift of the longitudinal modes, which takes none above the highest.", "The zone's boundary is listed only where a wave doubles the cell. The softest mode there has 47% of its kinetic energy on Ag, 27% on S and 25% on Cr, and moves the atoms mostly across the wavevector. Ag moves furthest.", "The spectrum has no gap wider than 6 cm⁻¹.", "The forces are those of its calculated antiferromagnetic order at 0 K.", "The remaining notes are on the crystal's structure and ground state.", "In its magnetic order, a distortion strains the crystal by up to 0.2%, which is averaged out in the structure that is given.", "Without a U, the gap in r²SCAN of a compound with moments on an open d shell can be several times too narrow."]}, "run_times": {"this_property": ["r²SCAN single point, 60 runs (spin-polarised): from 35 s (28 atoms, 64 k-points) to 2.9 min (56 atoms, 32 k-points) on 16 vCPUs (AMD EPYC), summing to 1.7 h.", "PBEsol+U single point, 2 runs (28 atoms, spin-polarised): 48 s (36 k-points) and 54 s (72 k-points) on 4 vCPUs (Intel Xeon 6975P-C).", "PBEsol+U relaxation (28 atoms, 36 k-points, spin-polarised, 5 steps): 47 s on 4 vCPUs (AMD EPYC 9R45).", "PBEsol+U single point with band energies, 2 runs (28 atoms, 72 k-points, spin-polarised): 38 s (bands at 6 k-points) and 71 s (bands at 29 k-points) on 4 vCPUs (AMD EPYC).", "PBEsol+U DFPT permittivity and Born charges with their ground state (28 atoms, 75 k-points, 384-point k-mesh for the field's response in a reduced basis, spin-polarised): 5.0 min on 32 vCPUs (AMD EPYC).", "phonopy, phonon spectrum and thermal properties from given force constants (14 atoms): 5 s on 4 vCPUs (AMD EPYC).", "phonopy, phonon density of states from given force constants (14 atoms): 3 s on 4 vCPUs (AMD EPYC).", "phonopy, phonon dispersion from given force constants (14 atoms): 2 s on 4 vCPUs (AMD EPYC).", "Together these used 30 vCPU-hours."]}}